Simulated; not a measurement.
{"formula": "Na2BaAg2Sb2", "space_group": "R-3m", "property": "refractive index and optical absorption", "method": {"name": "r²SCAN+rVV10 by independent particles, moved to HSE06's gap, without excitons, local fields, phonons or spin–orbit coupling", "program": "dft", "known_error": "In our tests on 54 crystals with direct gaps over 1.2 eV, it missed the refractive index measured below the gap by 3% on average, while Abbe numbers were about a quarter too high, and absorption near the edge was often only half the measured."}, "notes": ["If p, d or f levels of Sb form a band edge, spin–orbit coupling mixes them, which can shrink the spread between polarisations.", "The onsets share the error of HSE06's gap. In our tests on 80 compounds of Cu or Ag, HSE06 missed the measured gap by 0.35 eV on average, and was usually too narrow."], "caution": "Some of these results are doubtful; see the notes after them.", "values": {"refractive_index_at_long_wavelengths": 3.41, "electronic_permittivity": 11.7, "refractive_index_at_589_nm": 4.19, "refractive_index_at_589_nm_by_polarisation": {"across c": 4.52, "along c": 3.44}, "birefringence_at_long_wavelengths": 0.829, "birefringence_at_589_nm": 1.078, "abbe_number": null, "onset_of_direct_absorption_at_1_per_μm_eV": 0.82, "onset_above_band_gap_eV": 0.53, "onset_of_direct_absorption_at_10_per_μm_eV": 1.75, "direct_absorption_at_589_nm_per_μm": 28, "efficiency_of_an_ideal_solar_cell_0.5_μm_thick_by_direct_absorption_percent": 3.6}, "structure": {"cell": {"a": 4.862, "c": 28.078}, "sites": [["Na", "6c", 0, 0, 0.137], ["Ba", "3a", 0, 0, 0], ["Ag", "6c", 0, 0, 0.4186], ["Sb", "6c", 0, 0, 0.2523]], "relaxed_in": "r²SCAN+rVV10", "starting_structure": "a calculated one from the Alexandria database"}, "ground_state": {"method": "r²SCAN+rVV10", "program": "dft", "energy_above_hull_meV_per_atom": 5, "magnetic_order": "none"}, "notes_on_the_results": {"notes": ["Every transition is moved up by 0.24 eV, which makes the least direct gap 0.79 eV, as in HSE06. The band gap in HSE06 is 0.30 eV, and without phonons nothing is absorbed between the two.", "The transition across r²SCAN+rVV10's least direct gap, at Γ, is allowed: its Kane energy 2|p|²/m is 8.19 eV, as a mean over polarisations (12 across c and 0.00 along c). That is summed over the 2 transitions within about 0.03 eV of the lowest.", "Some polarisation reaches 1 per μm at 0.81 eV, and at 1.71 eV all of them do, a spread of 0.90 eV. By axis, it is first reached at 0.81 eV across c and 1.71 eV along c.", "Up to 8 eV, the mean ε₂, smoothed by 0.1 eV, has peaks of 16 at 2.4 eV, 12 at 3.1 eV and 12 at 3.8 eV.", "Light of 589 nm lies above the direct gap, so the index there is the real part of a complex one, which we haven't tested and which can change fast with the wavelength. The mean index doesn't rise from 656 nm to 486, where it is 4.16 and 3.12, so it has no Abbe number.", "Sunlight (AM1.5G) offers 69.0 mA/cm² above the band gap of 0.30 eV, of which a film 500 nm thick on a mirror, with no reflection at its front, absorbs 53.1 by direct transitions. With only the radiative loss of a perfect absorber with that gap, a film's efficiency would be 3.6%.", "Spin–orbit coupling, which is left out, narrows the least direct gap by 0.17 eV, and may move the onsets by as much. A solar cell's efficiency could be far from this one.", "The remaining notes are on the crystal's structure and ground state.", "In r²SCAN+rVV10, a gap as narrow as this crystal's is often half the real one, or less."]}, "run_times": {"this_property": ["HSE06 single point with band energies, 2 runs (7 atoms, 100 k-points): 17 s (bands at 2 k-points) and 29 s (bands at 3 k-points) on 16 vCPUs.", "r²SCAN+rVV10 single point with independent-particle optics (7 atoms, 392 k-points, 88 bands, k·p interpolation between the k-points): 29 s on 4 vCPUs (AMD EPYC).", "r²SCAN+rVV10 single point with independent-particle optics (7 atoms, 392 k-points, 1 k-point for the optics, 17 empty bands): 17 s on 4 vCPUs (AMD EPYC).", "Together these used 15 vCPU-minutes."]}}